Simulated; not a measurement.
{"formula": "Rb3HoTm2O6", "space_group": "C2/m", "property": "electric field gradients and quadrupole couplings", "method": {"name": "r²SCAN", "program": "our DFT code", "known_error": "In our tests on 74 crystals, 83 quadrupole couplings of various elements lay typically 10% from the measured ones, and within 25% four times in five, though small ones can be far off."}, "notes": ["The gradients are for atoms at rest. Vzz is the tensor's principal value of largest size. A coupling is the size of eQVzz/h, for the isotope's tabulated quadrupole moment Q (Stone, IAEA, INDC(NDS)-0833, 2021). A site's number counts its element's sites in the structure's order.", "Any hyperfine field from the 4f moments of Ho and Tm is left out.", "The remaining notes are on the crystal's structure and ground state.", "Ho and Tm are calculated as trivalent, with their 4f electrons held in the core, so those moments and levels are left out. Their PAW files are pslibrary's, regenerated with an added f projector that was set by agreement with VASP.", "Tm's empty 4f level may really lie below the conduction band, and narrow the gap.", "The gap in r²SCAN is usually too narrow, unless a real 4f level lies inside it."], "values": {"sites": {"Rb1": {"Vzz_1e21_V_per_m2": -13.8, "asymmetry": 0.01, "Vzz_axis": "at 41° to its shortest bond (to O)", "isotope": "87Rb", "quadrupole_coupling_size_MHz": 44.6, "highest_NQR_line_MHz": 22.3}, "Rb2": {"Vzz_1e21_V_per_m2": -13.8, "asymmetry": 0.0, "Vzz_axis": "at 42° to its shortest bond (to O)", "isotope": "87Rb", "quadrupole_coupling_size_MHz": 44.5, "highest_NQR_line_MHz": 22.3}, "Ho": {"Vzz_1e21_V_per_m2": null}, "Tm": {"Vzz_1e21_V_per_m2": null}, "O1": {"Vzz_1e21_V_per_m2": -0.144, "asymmetry": 0.64, "isotope": "17O", "quadrupole_coupling_size_MHz": 0.089, "highest_NQR_line_MHz": 0.025}, "O2": {"Vzz_1e21_V_per_m2": -0.141, "asymmetry": 0.63, "isotope": "17O", "quadrupole_coupling_size_MHz": 0.087, "highest_NQR_line_MHz": 0.025}}}, "structure": {"cell": {"a": 5.936, "b": 10.281, "c": 6.785, "beta": 106.95}, "sites": [["Rb", "2a", 0, 0, 0], ["Rb", "4g", 0, 0.3332, 0], ["Ho", "2d", 0, 0.5, 0.5], ["Tm", "4h", 0, 0.1667, 0.5], ["O", "4i", 0.2216, 0, 0.6736], ["O", "8j", 0.226, 0.3319, 0.6737]], "relaxed_in": "r²SCAN", "starting_structure": "a calculated one from the Alexandria database"}, "ground_state": {"method": "r²SCAN", "program": "our DFT code", "energy_above_hull_meV_per_atom": 1, "magnetic_order_without_4f_moments": "none"}, "notes_on_the_results": {"notes": ["In 10²¹ V/m², Vzz comes out as +20.1 (asymmetry 0.00) at Ho and +19.2 (asymmetry 0.00) at Tm. That isn't given as a value, since the 4f electrons are frozen as a round shell, which leaves out their own gradient."]}, "run_times": {"this_property": ["Our DFT code, r²SCAN single point with electric field gradients (12 atoms, 192 k-points): 24 s on 4 vCPUs (Intel Xeon)."]}}